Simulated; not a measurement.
{"formula": "Si", "space_group": "Ia-3", "property": "lattice thermal conductivity", "of": {"temperature_K": 600}, "method": {"name": "the phonons' Boltzmann equation with three-phonon, four-phonon and isotope scattering but none by electrons, and wave-like tunnelling between branches, on forces from r²SCAN", "program": "The DFT code, phono3py 4.13 and FourPhonon 1.3, with our own scripts for the force constants and the isotopes' scattering", "known_error": "In our test of r²SCAN near 300 K on 44 crystals that are bonded in three dimensions, it lay typically 13% above single crystals' measured values and 50% above polycrystals', and one in ten was off by a factor of 2. None of those was a metal or a magnet, or held hydrogen. Our tests used an earlier version of our scripts."}, "notes": ["The conductivity is a mean over directions, for the perfect lattice as it is at 0 K, whether or not that survives to this temperature.", "The force constants were fitted to the forces in 78 randomly displaced supercells.", "In r²SCAN the crystal has no gap, or one of under 0.1 eV. Heat that electrons carry, which is most of a good metal's, is left out, and so is their scattering of phonons. In our test, InAs, InSb and black phosphorus, whose calculated gaps are under 0.1 eV, came within 13% of their measured conductivities. Cu, TiC and θ-TaN came within 15% of the lattice's part in published calculations that have that scattering, but W was 4 times as high. Al was about 2 to 3.5 times as high as published even without it. TiN, HfN, TaC and NbC, which were checked for their high values, were 4 to 9 times as high as published lattice parts.", "The strongest bonds set the cubic forces' share, which says little of a loosely held atom.", "The carriers' medians are weighted by the heat that each mode carries, and that of the free path needn't be the product of the other two. These medians follow whichever modes still carry the heat, so more scattering can raise them.", "Branches are counted from the lowest at each wavevector.", "The phonons' mesh has 1,331 wavevectors, and a listed mode's share of the heat is that of all its equivalent wavevectors together. The modes nearest Γ also stand for the longer waves that the mesh misses, so their shares, and those of the lowest frequencies, depend on the mesh.", "Tunnelling between branches is in the conductivity, and is left out of the shares of the heat and of the medians.", "The grains' walls are taken to scatter every phonon.", "The heat capacity and the diffusivity too are the vibrations' alone.", "The supercells' electrons are smeared by 0.2 eV, which weakens any anomaly that comes from the Fermi surface.", "Wavevectors q are in the reciprocal axes of the conventional cell."], "caution": "The crystal's structure or ground state is in some doubt; see the notes after the results.", "structure": {"cell": {"a": 6.647}, "sites": [["Si", "16c", 0.1007, 0.1007, 0.1007]], "relaxed_in": "r²SCAN", "starting_structure": "a calculated one from the Materials Project"}, "values": {"conductivity_W_per_m_K": 16, "isotopically_pure_conductivity_W_per_m_K": 16, "conductivity_in_100_nm_grains_W_per_m_K": 8.6, "frequency_below_which_heat_is_carried_in_100_nm_grains_cm-1": {"50%": 124, "90%": 318}, "percent_of_heat_by_the_lowest_three_branches_in_100_nm_grains": 55, "lattice_thermal_diffusivity_mm2_per_s": 7.3, "isochoric_heat_capacity_MJ_per_m3_K": 2.14, "heat_carriers": {"median_free_path_nm": 81, "median_speed_km_per_s": 4.2, "median_lifetime_ps": 19, "percent_of_heat_capacity_that_carries_half_the_heat": 1.0}, "frequency_below_which_heat_is_carried_cm-1": {"50%": 90, "90%": 234}, "percent_of_heat_by_frequency_cm-1": {"0 to 50": 18, "50 to 100": 40, "100 to 150": 19, "150 to 200": 8, "200 to 250": 7, "250 to 300": 1, "300 to 350": 2, "over 350": 4}, "percent_of_heat_by_branch": {"1": 20, "2": 35, "3": 18, "4": 3, "5": 3, "6": 2, "7 to 24": 19}, "modes_that_carry_the_most_heat": [{"branch": 2, "at": "q = (1/11, 1/11, 0)", "equivalent_wavevectors": 12, "frequency_cm-1": 34, "speed_km_per_s": 5.1, "lifetime_ps": 150, "percent_of_heat": 11.6}, {"branch": 3, "at": "q = (1/11, 1/11, 0)", "equivalent_wavevectors": 12, "frequency_cm-1": 54, "speed_km_per_s": 8.2, "lifetime_ps": 31, "percent_of_heat": 6.1}, {"branch": 1, "at": "q = (1/11, 1/11, 0)", "equivalent_wavevectors": 12, "frequency_cm-1": 33, "speed_km_per_s": 5.0, "lifetime_ps": 64, "percent_of_heat": 4.8}, {"branch": 3, "at": "q = (2/11, 1/11, 1/11)", "equivalent_wavevectors": 24, "frequency_cm-1": 91, "speed_km_per_s": 7.4, "lifetime_ps": 18, "percent_of_heat": 4.3}, {"branch": 2, "at": "q = (2/11, 1/11, 1/11)", "equivalent_wavevectors": 24, "frequency_cm-1": 57, "speed_km_per_s": 4.7, "lifetime_ps": 40, "percent_of_heat": 4.0}, {"branch": 1, "at": "q = (2/11, 1/11, 1/11)", "equivalent_wavevectors": 24, "frequency_cm-1": 55, "speed_km_per_s": 4.4, "lifetime_ps": 37, "percent_of_heat": 3.2}, {"branch": 3, "at": "q = (2/11, 0, 0)", "equivalent_wavevectors": 6, "frequency_cm-1": 76, "speed_km_per_s": 7.9, "lifetime_ps": 27, "percent_of_heat": 2.0}, {"branch": 2, "at": "q = (2/11, 2/11, 0)", "equivalent_wavevectors": 12, "frequency_cm-1": 64, "speed_km_per_s": 4.5, "lifetime_ps": 49, "percent_of_heat": 2.0}], "heat_capacity_weighted_anharmonic_linewidth_percent_of_frequency": 1.1, "cubic_forces_at_classical_thermal_displacements_percent_of_harmonic": 24, "four_phonon_percent_of_heat_carrying_phonons_scattering": 12, "tunnelling_percent_of_conductivity": 2}, "ground_state": {"method": "r²SCAN", "program": "dft", "energy_above_hull_meV_per_atom": 186, "magnetic_order": "none"}, "notes_on_the_results": {"notes": ["The isotopes' scattering is by Tamura's formula, with each atom's density of modes from our own sum over 41,666 wavevectors, in place of phono3py's widths. The Boltzmann equation's time includes two further solutions that were made as checks.", "The conductivity would be 15% higher without four-phonon scattering, and unchanged in the relaxation-time approximation.", "Our own correction for the longest sound waves, which phono3py's mesh samples poorly, gives 12% of the conductivity.", "By the fitted force constants, the lowest optical mode at Γ is 173 cm⁻¹; and the lowest mode of the waves that double the cell, at H, is 93 cm⁻¹.", "A separate calculation of its harmonic spectrum, by frozen waves, found no imaginary mode at its own wavevectors.", "The remaining notes are on the crystal's structure and ground state.", "Another structure of this formula, a measured one (COD 4104917) in space group Fd-3m, lies 186 meV per atom below the crystal.", "The ground state's bands, in r²SCAN, touch or overlap only slightly, and that functional can close a real gap."]}, "run_times": {"this_property": ["Drawing of randomly displaced supercells: 1 s on 4 vCPUs (AMD EPYC).", "r²SCAN single point, 82 runs: from 5 s (24 atoms, 45 k-points) to 23 s (40 atoms, 72 k-points) on 16 vCPUs (AMD EPYC), summing to 15 min.", "phono3py and FourPhonon, phonon Boltzmann transport with three-phonon scattering and randomly sampled four-phonon processes, after a fit of force constants to given forces (8 atoms, 1,331 three-phonon q-points): 2.8 min on 16 vCPUs (AMD EPYC).", "Together these used 4.8 vCPU-hours."]}}